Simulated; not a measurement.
{"formula": "SnS", "space_group": "Cmcm", "property": "point defect", "of": {"defect": "N on S's site"}, "method": {"name": "HSE06 supercell at one k-point, with the atoms held where r²SCAN+rVV10 left them after a search in PBEsol, and corrected for its size", "program": "VASP 6.6.1, with our DFT code for the band gap and the permittivities, and pydefect 0.10.1 for the correction", "known_error": "Only two deep acceptors' levels were checked, which were 0.06 and 0.13 eV deeper than measured."}, "notes": ["Charges from +1 to −1 were calculated, in a supercell of 48 atoms whose images lie 11.6 Å apart. There, at one mean-value k-point, away from Γ, VASP relaxed eight defect structures with PBEsol, and then, with r²SCAN+rVV10, the best at each charge that the defect held. A relaxation stops, often at its first step in the second functional, once it is predicted to gain under 4 meV more in the first or 8 meV in the second, and that gain is counted. One that runs out of steps may have up to 50 meV left. The size correction (after Kumagai and Oba) uses a static permittivity taken as 20 to over 200 by axis. In our DFT code's perturbation theory with r²SCAN a polar vibration is imaginary, at 97i cm⁻¹, so the crystal has no static permittivity of its own, and that vibration is taken as real and very soft.", "Only the nearest neighbours are listed, so longer bonds may be left out.", "A shallow level's depth isn't the hybrid's own, since the model takes its mass and permittivity from the study in r²SCAN.", "The remaining notes are on the crystal's structure and ground state.", "A real form can lie above another if it is made at high pressure or temperature. DFT can also misrank two forms, as r²SCAN puts rutile above anatase, and hcp Co above bcc."], "caution": "Some of these results are doubtful; see the notes after them.", "values": {"host_band_gap_eV": 0.57, "stable_charges": [0, -1], "transition_levels": [{"charges": "0/-1", "above_valence_band_eV": 0.0, "below_conduction_band_eV": 0.57, "kind": "shallow acceptor"}]}, "structure": {"cell": {"a": 4.062, "b": 11.565, "c": 4.063}, "sites": [["Sn", "4c", 0, 0.1251, 0.25], ["S", "4c", 0, 0.3476, 0.25]], "relaxed_in": "r²SCAN+rVV10", "starting_structure": "a measured one from the Crystallography Open Database"}, "ground_state": {"method": "r²SCAN+rVV10", "program": "our DFT code", "energy_above_hull_meV_per_atom": 23, "magnetic_order": "none"}, "notes_on_the_results": {"notes": ["By its imaginary polar vibration the perfect crystal would distort at 0 K, and these numbers are for the undistorted form.", "VASP then ran HSE06 on two of the defect's structures and on the perfect cell, with the atoms held. Those are the states that were stable in r²SCAN or might become so, and the hybrid hasn't tested any other charge. The valence-band top is the perfect cell's highest level, moved by r²SCAN's step from its k-point to the true top, and the gap of 0.6 eV is HSE06's by our DFT code. These values leave out spin–orbit coupling, which narrows the ground state's gap by 0.02 eV.", "As the Fermi level rises through the gap, the defect's charge goes from 0 to −1. (0/−1) is shallow: no deeper state of its hole was found, and a hydrogen-like model with a calculated band mass of 0.13 free-electron masses binds it by under 0.01 eV. No positive state was found to be stable in the gap.", "Counting from the valence-band top, the study from r²SCAN+rVV10's energies, in the same gap, has (0/−1) shallow, under 0.01 eV from the valence-band top by a hydrogen-like model.", "At a charge of −1, it has 3 Sn at 2.11 to 2.16 Å, where S had 5 Sn at 2.57 to 2.89 Å (of which 2 Sn are now 3.29 to 3.34 Å away), and lies 0.4 Å off the site.", "In HSE06 some of the charge is in a band at a charge of 0, so that state is left out.", "These further numbers aren't settled. A state at a charge of 0 isn't counted, since some of the charge is in a band. If it is counted, then by HSE06's own states, at 0 and −1, (0/−1) lies 0.13 eV inside the valence band. The energy of so spread a hole depends on the cell. At its one k-point, the perfect crystal's highest filled level lies 0.31 eV below the valence-band top, and the hole gains up to 0.11 eV by exchange with itself.", "The remaining notes are on the crystal's structure and ground state.", "The crystal lies 23 meV per atom above another structure of this formula, a measured one (COD 8104281) in space group Pnma.", "In r²SCAN+rVV10, a gap as narrow as this crystal's is often half the real one, or less."]}, "run_times": {"this_property": ["Our DFT code, r²SCAN single point, 2 runs (4 atoms): 4 s (120 k-points) and 5 s (400 k-points) on 4 vCPUs.", "Our DFT code, r²SCAN single point with band energies, 5 runs (4 atoms): from 3 s (240 k-points, bands at 10 k-points) to 15 s (240 k-points, bands at 239 k-points) on 4 vCPUs, summing to 32 s.", "Our DFT code, HSE06 single point with band energies (4 atoms, 300 k-points, bands at 5 k-points): 73 s on 16 vCPUs (AMD EPYC).", "Our DFT code, r²SCAN DFPT Γ-point phonons, permittivity and Born charges with their ground state (4 atoms, 240 k-points, 750-point k-mesh for the density and further k-points of its own for the field's response): 39 s on 16 vCPUs (AMD EPYC).", "pydefect, finite-size charge corrections, 8 runs: 2 to 3 s each on 4 vCPUs, summing to 17 s.", "Its runs, timed or not, include those on the perfect crystal, and the semilocal search for the defect's structures."]}}